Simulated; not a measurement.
{"formula": "NbP2Se6", "space_group": "P1", "property": "effective masses", "method": {"name": "r²SCAN+rVV10 without spin–orbit coupling or phonons, as the bare bands' conductivity masses, averaged over each edge's carriers at 300 K", "program": "The DFT code and BoltzTraP2 26.3.1", "known_error": "We have no test on magnets or on bands as narrow as its holes', whose masses depend strongly on the functional, and whose real carriers often hop as small polarons."}, "notes": ["A carrier's mass is the harmonic mean over directions.", "The distance to the next band is the least at one k-point, among the states within 0.1 eV of the edge.", "A density-of-states mass is that of one band with both spins which would hold as many carriers.", "The moments are held in their order, which a real crystal may have lost at 300 K. Another order, even of nearly the same energy, can halve or double a heavy mass.", "Coordinates of k are in the reciprocal axes of the conventional cell.", "The remaining notes are on the crystal's structure and ground state.", "Without a U, the gap in r²SCAN+rVV10 of a compound with moments on an open d shell can be several times too narrow.", "r²SCAN+rVV10 can choose the wrong magnetic order, or give one to a crystal that really has none."], "caution": "Some of these results are doubtful; see the notes after them.", "values": {"electron_mass_mₑ": 1.7, "electron_masses_by_direction_mₑ": {"at 13° from a": 1.1, "at 9° from [01−1]": 1.4, "at 13° from [1−1−1]": 5.3}, "electron_mass_within_layers_mₑ": 1.6, "electron_density_of_states_mass_mₑ": 2.0, "effective_density_of_conduction_states_at_300_K_per_cm3": 7e+19, "conduction_bottom_at": "near k = (0.5, 0.43, 0.36)", "distance_to_the_next_conduction_band_of_its_spin_eV": 0.08, "distance_to_the_conduction_bottom_of_the_other_spin_eV": 0.16, "hole_mass_mₑ": 3.3, "hole_masses_by_direction_mₑ": {"at 22° from the normal to the bc plane": 2.0, "at 22° from b": 3.9, "at 21° from [01−1]": 6.5}, "hole_mass_within_layers_mₑ": 3.0, "hole_density_of_states_mass_mₑ": 4.6, "effective_density_of_valence_states_at_300_K_per_cm3": 2.5e+20, "valence_top_at": "near k = (0.63, 0.4, 0.14)", "distance_to_the_next_valence_band_of_its_spin_eV": 0.73, "distance_to_the_valence_top_of_the_other_spin_eV": 0.72}, "structure": {"cell": {"a": 6.322, "b": 6.403, "c": 7.506, "alpha": 65.15, "beta": 65.25, "gamma": 60.44}, "sites": [["Nb", "1a", 0, 0, 0], ["P", "1a", 0.6291, 0.5879, 0.1646], ["P", "1a", 0.7304, 0.6987, 0.8297], ["Se", "1a", 0.0848, 0.3825, 0.7405], ["Se", "1a", 0.2516, 0.8746, 0.2546], ["Se", "1a", 0.4156, 0.7461, 0.7475], ["Se", "1a", 0.6155, 0.2143, 0.2565], ["Se", "1a", 0.796, 0.0425, 0.7402], ["Se", "1a", 0.9247, 0.5764, 0.2484]], "relaxed_in": "r²SCAN+rVV10", "starting_structure": "a calculated one from the Alexandria database"}, "ground_state": {"method": "r²SCAN+rVV10", "program": "dft", "energy_above_hull_meV_per_atom": 41, "magnetic_order": "ferromagnetic", "kind_of_order_is_decided_in_this_method": false}, "notes_on_the_results": {"notes": ["The gap of these bands, 0.46 eV, is well under HSE06's, 1.11, but HSE06 can overstate the gaps of such compounds, so either may be the nearer.", "The real crystal may be a metal, without these band edges.", "The remaining notes are on the crystal's structure and ground state.", "The crystal's relaxation began in space group R3 with 9 atoms in the primitive cell, and didn't keep that symmetry.", "The magnetic order is undecided, since an order that lay near or below parallel spins in rougher runs has no final run on this structure."]}, "run_times": {"this_property": ["r²SCAN+rVV10 single point with band energies, 6 runs (9 atoms, 180 k-points, spin-polarised): from 22 s (bands at 2 k-points) to 65 s (bands at 320 k-points) on 16 vCPUs (AMD EPYC), summing to 4.3 min.", "BoltzTraP2, band interpolation and Boltzmann transport (9 atoms, 4 bands, 656 irreducible k-points): 11 s on 4 vCPUs (AMD EPYC).", "Together these used 70 vCPU-minutes."]}}